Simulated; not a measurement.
{"formula": "GaSb", "space_group": "F-43m", "property": "relaxed structure and ground state", "method": {"name": "vdW-DF-cx", "program": "VASP 6.6.1", "in_general": "The crystal is relaxed with density functional theory in VASP, a plane-wave PAW code, using vdW-DF-cx, a nonlocal van der Waals functional, with spin. DFT starts from a learned potential's guess (PET-MAD or PET-OMat) where that lies near the starting structure, and from the starting structure too where the guess goes far. A few collinear magnetic orders are tried wherever a moment survives, and the relaxation keeps the starting symmetry unless such an order lowers it. All this is at 0 K, for perfectly ordered crystals, without zero-point energy, spin–orbit coupling or a Hubbard U. VASP gives the energies, forces and stresses, and our own optimiser moves the atoms and the cell, with the stress corrected for the finite cutoff."}, "values": {"volume_Å3_per_atom": 28.81, "density_g_per_cm3": 5.52, "formation_energy_eV_per_atom": -0.108, "band_gap_eV": 0.0, "magnetic_order": "none"}, "structure": {"cell": {"a": 6.131}, "sites": [["Ga", "4a", 0, 0, 0], ["Sb", "4c", 0.25, 0.25, 0.25]], "relaxed_in": "vdW-DF-cx", "starting_structure": "a calculated one from the Materials Project", "before_relaxation": {"space_group": "F-43m", "cell": {"a": 6.137}, "sites": [["Ga", "4a", 0, 0, 0], ["Sb", "4c", 0.25, 0.25, 0.25]]}}, "notes_on_the_results": {"notes": ["Relaxed GaSb: space group F-43m, 2 atoms in the primitive cell, 28.81 Å³ per atom, 5.52 g/cm³", "Neighbours: Ga has 4 Sb at 2.65 Å [tetrahedron]. Sb has 4 Ga at 2.65 Å [tetrahedron].", "Formation energy: −0.108 eV per atom, from α-Ga (space group Cmce) and rhombohedral Sb (space group R-3m).", "Magnetism: no moments survive from a start with parallel spins.", "Band gap (vdW-DF-cx): none, or under 0.05 eV, as the valence and conduction bands touch or nearly do. The density of states at the Fermi level, averaged over about 0.1 eV, is under 0.02 per eV per atom."]}, "run_times": {"this_calculation": ["VASP, vdW-DF-cx single point (2 atoms, 5×5×5 k-mesh, spin-polarised, light settings): 12 s on 16 vCPUs (AMD EPYC).", "The learned potential PET-OMat, finite-difference Hessian to precondition DFT's relaxation, 2 runs (2 atoms): 8 to 10 s each on 4 vCPUs (AMD EPYC).", "VASP, vdW-DF-cx relaxation, 2 runs (2 atoms, 3 steps): 44 s (9×9×9 k-mesh) and 69 s (12×12×12 k-mesh) on 16 vCPUs (AMD EPYC).", "VASP, vdW-DF-cx single point with band energies (2 atoms, 9×9×9 k-mesh, bands at 320 k-points): 38 s on 16 vCPUs (AMD EPYC).", "Together these used 45 vCPU-minutes."]}}